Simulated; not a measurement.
{"property": "binding energies and charge levels of a defect pair", "host": "α-Al₂O₃", "formula": "Al2O3", "space_group": "R-3c", "defect": "Ti on a site of Al next to an interstitial H", "symbol": "Ti_Al–H_i", "method": "The defects' values and the gaps are calculated by DFT, and not measured. The main ones are the hybrid HSE06's, with PBE0's and r²SCAN's beside them where those were obtained. The program is the DFT code, a plane-wave PAW code, at 420 eV, with one mean-value k-point in each supercell. In every functional the cell is held at r²SCAN's lattice, and the host's sites and the distances between them are r²SCAN's. At each charge r²SCAN relaxed many starts in the small cell (sites, bonds made or broken, spins and random moves), and the best of those in the main cell. HSE06 then relaxed the best few at the charges that might be stable, with further starts where a carrier might settle on one atom. PBE0, whose gap is wider, relaxed HSE06's lowest states again. Charged cells have Kumagai and Oba's correction (Phys. Rev. B 89, 195205), by our own code, with the static permittivity. Band edges are the perfect crystal's in the same functional, a hybrid's from a coarse mesh plus r²SCAN's change to a fine one, and they aren't shifted to the measured gap. As a check of the size, r²SCAN's lowest structures were relaxed again in the large cell. There is no spin–orbit coupling, dispersion term or vibrational energy. Each run's spin is collinear and fixed. Open shells with no net spin were tried only on dangling bonds in a covalent crystal, or where some moments had turned over by themselves. Holes on separate anions were mostly tried only with parallel spins, so their net spin is undecided.", "known_error": "Against 60 measured levels of pairs, most of them in Si and none a deep one in an oxide, this method's HSE06 missed by 0.09 eV on average and by at most 0.42, so close levels or spins may be in the wrong order, and 14 of the 60 came out metastable or at or beyond a band's edge. Against 18 measured binding energies HSE06 missed by 0.21 eV on average and by at most 0.74, nearly always binding too strongly. Other functionals' values weren't checked against measurements. Levels in wide-gap oxides and nitrides are probably less sure, since they move with the share of exact exchange. The large cell moved about 95% of r²SCAN's levels and bindings by 0.09 eV or less, though it tends to move a layered host's further. Searching 61 defects again, with three times the random moves, found a lower state in HSE06 for 5 of them, by 0.2 to 0.5 eV, and at 7 of 183 stable charges.", "definitions": "The two parts are nearest neighbours of their kinds of site, and an interstitial lies beside its partner or on an atom beside it. A binding energy is the separate parts' energy less the pair's, so it's positive where they attract. At a fixed charge the parts share it in the cheapest way that their counted states allow, which may leave a hole (h⁺) or an electron (e⁻) to the crystal. At a given Fermi level each has its own stable charge, and electrons come and go at that level. A neutral defect is the lowest of its neutral state and its charged ones with their carriers given to the crystal, at the band's edge or self-trapped. Each charge has the lowest sites, shape and spin that were found for it, so a level may join states on unlike sites. Levels are thermodynamic. Stable charges, structures and unlabelled values are HSE06's. A level at or just beyond an edge is of a localised state, and may lie inside the real gap, above all where HSE06's is too narrow. Another functional's values are for the same charges, from its own valence band, and may lie outside its own gap. They're left out where no such state was obtained in it, or its lowest isn't counted. A state isn't counted if a carrier has over 30% of its weight spread on the far half of the atoms, so shallow, hydrogen-like levels are missing, and such a donor or acceptor shows as charged across the gap. Nor is one in which the host breaks down at an extreme charge, by joining its anions with more holes than the parts bring or by further atoms leaving their sites, though most that have a milder charge's shape do count, as do most pairs with v_O at +2. Such states weren't searched in full. A state's energy is its cell's less the perfect cell's, with its electrons exchanged at the valence band's top and no reservoir for its atoms. Its nearest atoms are in Å from its middle. An atom's moment is the spin in its share of the cell, which can be a neighbour's dangling bond's. A small v is a vacancy.", "notes_with_values_in_HSE06_unless_they_name_another_method": ["Some of these results are doubtful; see the notes after them."], "band_gap_eV": {"HSE06": 8.11, "PBE0": 8.86, "r2SCAN": 7.14}, "binding_energies": {"at_fixed_charge": [{"reaction": "Ti_Al(+1) + H_i(+1) → Ti_Al–H_i(+2)", "binding_eV": {"HSE06": -0.4, "PBE0": -0.4, "r2SCAN": -0.4, "r2SCAN_in_the_large_cell": -0.39}}, {"reaction": "Ti_Al(0) + H_i(+1) → Ti_Al–H_i(+1)", "binding_eV": {"HSE06": 0.12, "PBE0": 0.12, "r2SCAN": 0.13, "r2SCAN_in_the_large_cell": 0.14}}, {"reaction": "Ti_Al(0) + H_i(0) → Ti_Al–H_i(0)", "binding_eV": {"HSE06": 2.01, "PBE0": 2.0, "r2SCAN": 2.25, "r2SCAN_in_the_large_cell": 2.26}}, {"reaction": "Ti_Al(0) + H_i(-1) → Ti_Al–H_i(-1)", "binding_eV": {"HSE06": 1.35, "PBE0": 1.35, "r2SCAN": 1.45, "r2SCAN_in_the_large_cell": 1.45}}, {"reaction": "Ti_Al(-1) + H_i(-1) → Ti_Al–H_i(-2)", "binding_eV": {"HSE06": 0.45, "PBE0": 0.45, "r2SCAN": 0.53, "r2SCAN_in_the_large_cell": 0.53}}], "by_fermi_level_in_HSE06": [{"fermi_level": "the valence band's top", "reaction": "Ti_Al(+1) + H_i(+1) → Ti_Al–H_i(+2)", "binding_eV": {"HSE06": -0.4}}, {"fermi_level": "mid-gap", "reaction": "Ti_Al(+1) + H_i(+1) + e⁻ → Ti_Al–H_i(+1)", "binding_eV": {"HSE06": 0.11}}, {"fermi_level": "the conduction band's bottom", "reaction": "Ti_Al(-1) + H_i(-1) → Ti_Al–H_i(-2)", "binding_eV": {"HSE06": 0.45}}], "between_neutral_defects_in_HSE06": {"binding_eV": {"HSE06": 2.01}, "with_their_carriers_in_the_crystal": []}}, "stable_charges_in_HSE06": [2, 1, 0, -1, -2], "charge_transition_levels": [{"transition": "(+2/+1)", "above_valence_band_eV": {"HSE06": 3.54, "PBE0": 3.92, "r2SCAN": 3.08, "r2SCAN_in_the_large_cell": 3.08}, "below_conduction_band_in_HSE06_eV": 4.56}, {"transition": "(+1/0)", "above_valence_band_eV": {"HSE06": 4.18, "PBE0": 4.57, "r2SCAN": 2.98, "r2SCAN_in_the_large_cell": 2.98}, "below_conduction_band_in_HSE06_eV": 3.93}, {"transition": "(0/-1)", "above_valence_band_eV": {"HSE06": 5.56, "PBE0": 5.95, "r2SCAN": 4.99, "r2SCAN_in_the_large_cell": 4.99}, "below_conduction_band_in_HSE06_eV": 2.54}, {"transition": "(-1/-2)", "above_valence_band_eV": {"HSE06": 7.15, "PBE0": 7.54, "r2SCAN": 6.44, "r2SCAN_in_the_large_cell": 6.44}, "below_conduction_band_in_HSE06_eV": 0.95}], "parts_alone": {"Ti_Al": {"stable_charges_in_HSE06": [1, 0, -1], "charge_transition_levels": [{"transition": "(+1/0)", "above_valence_band_eV": {"HSE06": 4.07, "PBE0": 4.45, "r2SCAN": 3.61, "r2SCAN_in_the_large_cell": 3.61}, "below_conduction_band_in_HSE06_eV": 4.04}, {"transition": "(0/-1)", "above_valence_band_eV": {"HSE06": 6.25, "PBE0": 6.63, "r2SCAN": 5.53, "r2SCAN_in_the_large_cell": 5.52}, "below_conduction_band_in_HSE06_eV": 1.86}]}, "H_i": {"stable_charges_in_HSE06": [1, -1], "charge_transition_levels": [{"transition": "(+1/-1)", "above_valence_band_eV": {"HSE06": 5.49, "PBE0": 5.87, "r2SCAN": 4.64, "r2SCAN_in_the_large_cell": 4.64}, "below_conduction_band_in_HSE06_eV": 2.62}], "levels_of_metastable_charges_between": [{"transition": "(+1/0)", "above_valence_band_eV": {"HSE06": 6.06, "PBE0": 6.45, "r2SCAN": 5.1, "r2SCAN_in_the_large_cell": 5.1}, "below_conduction_band_in_HSE06_eV": 2.04}, {"transition": "(0/-1)", "above_valence_band_eV": {"HSE06": 4.91, "PBE0": 5.3, "r2SCAN": 4.18, "r2SCAN_in_the_large_cell": 4.17}, "below_conduction_band_in_HSE06_eV": 3.19}]}}, "states": [{"method": "HSE06", "charge": 2, "stable_for_fermi_levels_eV": [0.0, 3.54], "net_spin_μB": 0, "structure": "One H lies between the sites, with 1 O at 0.98 Å. One Ti lies on a 6-fold site of Al, with 6 O at 1.84 to 2.06 Å. Those two atoms are 2.75 Å apart.", "energy_eV": {"HSE06": -1982.169}, "of_which_Kumagai_Oba_correction_eV": 0.861, "nearest_atoms": ["H 0.89 1.05 -0.03", "Ti -0.89 -1.05 0.03", "O 0.72 1.65 0.74", "O -0.13 0.31 -1.32", "O -1.80 -2.44 0.83", "O 0.80 -1.11 0.84", "O -1.61 0.49 0.83", "O -0.13 -2.28 -1.36", "O -2.34 -1.04 -1.36", "O 2.23 1.82 -1.35", "Al -0.98 1.81 -0.59", "Al 1.60 0.29 1.82", "Al 1.57 3.18 -0.07", "Al 1.53 0.34 -2.25", "O 3.15 0.44 0.84", "O 0.05 3.10 -1.34"], "next_state_found": {"method": "HSE06", "higher_by_eV": {"HSE06": 0.08}, "net_spin_μB": 0, "structure": "One H lies between the sites, with 1 O at 0.98 Å. One Ti lies on a 6-fold site of Al, with 6 O at 1.86 to 2.01 Å. Those two atoms are 2.47 Å apart."}}, {"method": "HSE06", "charge": 1, "stable_for_fermi_levels_eV": [3.54, 4.18], "net_spin_μB": 1, "structure": "One H lies between the sites, with 1 O at 0.99 Å. One Ti lies on a 6-fold site of Al, with 6 O at 1.92 to 2.18 Å. Those two atoms are 2.85 Å apart. Its largest moments, in μB, are 0.87 on Ti.", "energy_eV": {"HSE06": -1978.627}, "of_which_Kumagai_Oba_correction_eV": 0.267, "nearest_atoms": ["H 0.84 -0.33 -1.10", "Ti -0.84 0.33 1.10", "O 0.79 0.30 -0.34", "O -0.07 -1.03 -2.38", "O 0.16 -1.06 1.95", "O -2.60 0.29 1.93", "O -0.05 1.96 1.93", "O -1.62 -0.87 -0.34", "Al -0.97 0.45 -1.69", "O -1.54 1.66 -0.32", "Al 1.67 -1.08 0.71", "O 2.29 0.51 -2.44", "O 0.83 -2.44 -0.24", "Al 1.61 1.84 -1.16", "Al 1.57 -0.98 -3.32", "O 3.22 -0.88 -0.24", "O 0.09 1.76 -2.42"], "next_state_found": {"method": "HSE06", "higher_by_eV": {"HSE06": 0.07}, "net_spin_μB": 1, "structure": "One H lies between the sites, with 1 O at 0.99 Å. One Ti lies on a 6-fold site of Al, with 6 O at 1.90 to 2.09 Å. Those two atoms are 2.69 Å apart. Its largest moments, in μB, are 0.88 on Ti."}}, {"method": "HSE06", "charge": 0, "stable_for_fermi_levels_eV": [4.18, 5.56], "net_spin_μB": 0, "structure": "One Ti lies on a 6-fold site of Al, with 1 H at 1.54 Å and 6 O at 1.94 to 2.11 Å. One H lies between the sites, with 1 Ti at 1.54 Å, 6 O at 2.03 to 2.14 Å and 1 Al at 2.12 Å. Those two atoms are 1.54 Å apart.", "energy_eV": {"HSE06": -1974.449}, "of_which_Kumagai_Oba_correction_eV": 0, "nearest_atoms": ["Ti 0.00 0.00 -0.77", "H 0.00 0.00 0.77", "O 1.82 -0.11 -0.12", "O -1.01 -1.52 -0.12", "O -0.82 1.63 -0.12", "O -1.49 -0.02 -2.26", "O 0.73 1.30 -2.26", "O 0.76 -1.29 -2.26", "Al 0.00 0.00 2.90", "O 0.94 1.41 2.09", "O -1.69 0.11 2.09", "O 0.75 -1.51 2.09"], "next_state_found": {"method": "HSE06", "higher_by_eV": {"HSE06": 1.43}, "net_spin_μB": 2, "structure": "One H lies between the sites, with 1 O at 0.98 Å. One Ti lies on a 6-fold site of Al, with 6 O at 2.02 to 2.21 Å. Those two atoms are 2.92 Å apart. Its largest moments, in μB, are 1.66 on Ti."}}, {"method": "HSE06", "charge": -1, "stable_for_fermi_levels_eV": [5.56, 7.15], "net_spin_μB": 1, "structure": "One Ti lies on a 6-fold site of Al, with 1 H at 1.63 Å and 6 O at 2.00 to 2.16 Å. One H lies between the sites, with 1 Ti at 1.63 Å, 1 Al at 1.85 Å and 6 O at 2.13 to 2.15 Å. Those two atoms are 1.63 Å apart. Its largest moments, in μB, are 0.87 on Ti.", "energy_eV": {"HSE06": -1968.884}, "of_which_Kumagai_Oba_correction_eV": 0.074, "nearest_atoms": ["Ti 0.00 -0.01 -0.82", "H 0.00 0.01 0.82", "Al -0.01 0.00 2.67", "O 1.89 -0.13 -0.17", "O -1.05 -1.58 -0.16", "O -0.85 1.70 -0.18", "O 0.96 1.46 2.04", "O -1.76 0.10 2.04", "O 0.77 -1.58 2.04", "O 0.73 1.31 -2.36", "O 0.76 -1.30 -2.37", "O -1.51 -0.01 -2.36"]}, {"method": "HSE06", "charge": -2, "stable_for_fermi_levels_eV": [7.15, 8.11], "net_spin_μB": 2, "structure": "One Ti lies on a 6-fold site of Al, with 1 H at 1.71 Å and 6 O at 2.07 to 2.20 Å. One H lies between the sites, with 1 Al at 1.62 Å and 1 Ti at 1.71 Å. Those two atoms are 1.71 Å apart. Its largest moments, in μB, are 1.60 on Ti.", "energy_eV": {"HSE06": -1961.732}, "of_which_Kumagai_Oba_correction_eV": 0.489, "nearest_atoms": ["Ti 0.00 0.00 -0.86", "H 0.00 0.00 0.86", "Al 0.00 0.00 2.48", "O 1.96 -0.14 -0.20", "O -0.86 1.76 -0.20", "O -1.10 -1.63 -0.20", "O 0.99 1.51 2.01", "O 0.81 -1.61 2.01", "O -1.80 0.10 2.01", "O 0.75 1.33 -2.45", "O -1.53 -0.02 -2.45", "O 0.78 -1.31 -2.45"]}, {"method": "HSE06", "charge": -3, "stable_for_fermi_levels_eV": null, "net_spin_μB": 3, "structure": "One Ti lies on a 6-fold site of Al, with 6 O at 2.09 to 2.20 Å, 1 H at 2.51 Å and 1 Al at 2.64 Å. One H lies between the sites, with 2 Al at 1.59 to 1.62 Å. Those two atoms are 2.51 Å apart. Its largest moments, in μB, are 2.16 on Ti and 0.10 on O.", "energy_eV": {"HSE06": -1952.35}, "of_which_Kumagai_Oba_correction_eV": 1.254}], "search": {"charges_tried": [-4, -3, -2, -1, 0, 1, 2, 3], "r2SCAN_relaxations_in_the_small_cell": 495, "r2SCAN_relaxations_in_the_main_cell": 51, "HSE06_relaxations": 22}, "host_crystal": {"lattice": "relaxed in r²SCAN", "primitive_cell_Å": ["-4.7587 0.0000 0.0000", "2.3794 -4.1212 0.0000", "-2.3794 1.3737 4.3315"], "atoms_Å": ["Al -4.7587 0.0000 1.9243", "Al 0.0000 -2.7474 2.4072", "Al -2.3794 -1.3737 0.2415", "Al -2.3794 -1.3737 4.0901", "O -3.3008 0.0000 3.2487", "O -1.4579 -2.7474 1.0829", "O -3.1083 -2.8586 3.2487", "O -1.6504 0.1112 1.0829", "O -0.7289 -1.2626 3.2487", "O -4.0298 -1.4849 1.0829"], "static_permittivity_in_r2SCAN_xx_yy_zz": [9.3, 9.3, 11.3], "supercells": {"small": {"atoms": 80, "nearest_image_Å": 9.5}, "main": {"atoms": 190, "nearest_image_Å": 12.7, "matrix": [[-2, -3, -1], [0, 2, -1], [3, 0, -1]], "k_point": [0.23, -0.23, -0.25]}, "large": {"atoms": 380, "nearest_image_Å": 16.1}}}, "notes_on_the_results": {"notes_with_values_in_HSE06_unless_they_name_another_method": ["Ti_Al–H_i(+3) has a state in which atoms of the host have joined or left their sites to take the further holes, which isn't counted. It would lie under the less positive charges for a Fermi level below 0.16 eV."]}, "run_times": ["search of many r²SCAN relaxations, four at a time, in the small cell, 12 runs (80 to 81 atoms): 545 to 2,115 s each on 16 vCPUs (AMD EPYC).", "r²SCAN relaxation, in the main cell, 52 runs: 32 to 363 s each on 8 vCPUs (AMD EPYC, Intel Xeon).", "HSE06 band edges, in the primitive cell (10 atoms): 9 s on 32 vCPUs (AMD EPYC).", "r²SCAN band edges, in the primitive cell, 2 runs (10 atoms): 8 to 29 s each on 32 vCPUs (AMD EPYC).", "HSE06 relaxation, in the main cell, 23 runs: 5 to 21 s each on one H100.", "r²SCAN relaxation, in the large cell: 32 s on 32 vCPUs (AMD EPYC).", "r²SCAN relaxation, in the large cell, 5 runs: 6 to 9 s each on one H100.", "PBE0 relaxation, in the main cell, 6 runs: 5 to 10 s each on one H100.", "PBE0 band edges, in the primitive cell (10 atoms): 10 s on 32 vCPUs (AMD EPYC)."]}